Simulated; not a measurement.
{"formula": "AlN", "space_group": "F-43m", "property": "large polarons", "method": {"name": "r²SCAN, by Fröhlich's model and Feynman's solution of it, from the band masses, the Born charges and the vibrations at Γ", "program": "dft", "known_error": "In our tests on six simple semiconductors and halides, the electrons' coupling lay within 20% of the value that follows from measurements in five (listed by Devreese, arXiv:cond-mat/0004497) and was half of it in CuCl (whose measured phonon we took from memory), and holes, edges of d or f bands and compounds of Pb, Bi or Po weren't tested."}, "notes": ["Masses are in electron masses, at the polar phonons' energy from each band edge, and α is the Fröhlich coupling. The model leaves out short-range forces, which can trap a carrier whatever its α.", "The remaining notes are on the crystal's structure and ground state.", "The gap in r²SCAN is typically 20 to 30% too narrow, by our tests."], "caution": "The crystal's structure or ground state is in some doubt; see the notes after the results.", "structure": {"cell": {"a": 4.37}, "sites": [["Al", "4a", 0, 0, 0], ["N", "4c", 0.25, 0.25, 0.25]], "relaxed_in": "r²SCAN", "starting_structure": "a calculated one from the Materials Cloud three-dimensional crystals database, as copied in the data set Massive Atomic Diversity"}, "values": {"electron_frohlich_coupling": 0.75, "electron_polaron_binding_meV": 86, "electron_polaron_mass_m_e": 0.43, "hole_frohlich_coupling": 1.74, "hole_polaron_binding_meV": 202, "hole_polaron_mass_m_e": 2.3, "mean_longitudinal_polar_phonon_meV": 113}, "ground_state": {"method": "r²SCAN", "program": "dft", "energy_above_hull_meV_per_atom": 24, "magnetic_order": "none"}, "notes_on_the_results": {"notes": ["ε∞ is 4.26 and ε₀ is 8.02, and 1/ε∞ − 1/ε₀, as a mean over directions, is 0.110. The longitudinal polar modes that screen most lie at about 113 meV.", "Electrons, at X: the conductivity mass is 0.38, and α uses ⟨√m⟩² = 0.38. Summed over the polar modes, α is 0.75, and with a mean phonon of 113 meV the length √(ħ/2mω) is 9.4 Å. The polaron is bound by 85.5 meV, and its mass is 0.43.", "Holes, at Γ: the conductivity mass is 1.6, and α uses ⟨√m⟩² = 2.1, over 3 bands. Summed over the polar modes, α is 1.74, and with a mean phonon of 113 meV the length √(ħ/2mω) is 4.0 Å. That is only a few atomic spacings, so the model's values are rough. The polaron is bound by 202 meV, and its mass is 2.3. With the band's anisotropy, the coupling is taken to add to the polaron's mass as α = 2.07 would in a round band. The bands' mixing, which is left out, would make the polaron heavier. By direction and band, the masses run from about 0.26 to 19 or more, so one mass stands for them only roughly.", "The remaining notes are on the crystal's structure and ground state.", "The crystal lies 24 meV per atom above another structure of this formula, a measured one (COD 9008860) in space group P6_3mc."]}, "run_times": {"this_property": ["r²SCAN DFPT Γ-point phonons, permittivity and Born charges with their ground state (2 atoms, 432 k-points, 576-point k-mesh for the field's response in a reduced basis): 17 s on 4 vCPUs (Intel Xeon).", "r²SCAN single point with band energies, 2 runs (2 atoms, 432 k-points): 1 s (bands at 56 k-points) and 2 s (bands at 49 k-points) on 4 vCPUs (Intel Xeon).", "Together these used 80 vCPU-seconds."]}}